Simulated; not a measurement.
{"formula": "SrZn3Al", "space_group": "I4mm", "property": "optical response and colour of a metal", "method": {"name": "r²SCAN", "program": "dft", "known_error": "In our tests on 21 metals, its reflectance near 633 nm missed the measured one by 4 percentage points in the median, but by 19 to 28 in copper, TiN and AuAl₂, and in an earlier test by 38 in VN."}, "notes": ["The spectrum is that of independent particles, without local fields or spin–orbit coupling. The free electrons' damping isn't calculated, but taken as 0.1 eV. The transitions between bands are smeared by 0.1 eV, and their lifetimes, which would smooth peaks and dips, are left out.", "A reflectance is a flat surface's at normal incidence, and the colour is that of its mirror reflection in daylight. They and ε are means over polarisations. The film is free-standing and has that mean ε, and the sunlight is AM1.5G. The sphere is far smaller than the wavelength, and a value for a range is a mean over photon energy. The dip is the lowest clear local minimum from 390 to 750 nm, and its place is only rough.", "The lowest plasmon is taken as the first energy at which ε₁ rises through zero with an ε₂ under 2, or under 5 if that zero is sharp. The strongest peak of energy loss can lie far higher. Over 8 eV ε₁ often grazes zero, so the plasmon can be many eV wide, and another zero could have counted. Its energy hasn't been tested against measurement."], "values": {"unscreened_plasma_energy_of_free_electrons_eV": 6.06, "least_unscreened_plasma_energy_over_polarisations_eV": 5.98, "polarisation_of_plasmon_and_onset": "none, as they are those of the mean ε", "lowest_plasmon_eV": 11.68, "interband_onset_eV": null, "reflectance_percent": {"450 nm": 50, "550 nm": 69, "633 nm": 64, "650 nm": 63}, "permittivity_at_633_nm": {"ε1": -6.6, "ε2": 20}, "dip_in_reflectance": {"wavelength_nm": 410, "reflectance_percent": 43}, "interband_ε2": {"0.5 eV": 52, "0.75 eV": 32, "1 eV": 28, "1.25 eV": 25, "1.5 eV": 19, "2 eV": 20, "3 eV": 9.0, "5 eV": 4.0}, "plasmonic_quality_−ε1/ε2_at_633_nm": 0.34, "colour_CIELAB": {"L*": 86, "a*": -9, "b*": 14, "C*": 16}, "sunlight_absorbed_by_an_opaque_piece_percent": 31, "daylight_through_a_10_nm_film_percent": 26, "width_of_hyperbolic_range_eV": 0.0, "absorption_of_a_small_sphere_in_water_um2_per_um3": {"400 to 700 nm": 22, "700 to 1350 nm": 4.6}, "mean_interband_ε2_from_800_to_2500_nm": 30}, "structure": {"cell": {"a": 4.389, "c": 10.667}, "sites": [["Sr", "2a", 0, 0, 0], ["Zn", "2a", 0, 0, 0.3814], ["Zn", "4b", 0, 0.5, 0.2537], ["Al", "2a", 0, 0, 0.6267]], "relaxed_in": "r²SCAN", "starting_structure": "a calculated one from the Alexandria database"}, "ground_state": {"method": "r²SCAN", "program": "dft", "energy_above_hull_meV_per_atom": 44, "magnetic_order": "none"}, "notes_on_the_results": {"notes": ["The free electrons' plasma energy is 6.06 eV (6.0 across c and 6.2 along c). The mean ε₁ first rises through zero at 3.04 eV, but with an ε₂ of 9.9 that is too damped to count as a plasmon. The lowest zero that is sharp, or has little loss, is the plasmon at 11.68 eV.", "Up to 8 eV, the mean ε₂ of the transitions between bands has local peaks of 53 at 0.5 eV and 14 at 3.2 eV. It is already over 1 at 0.3 eV, the lowest energy that is looked at, so no onset is given. A clear window, in which it stays under 1 just above the plasmon, is looked for only where the plasmon lies under 5 eV.", "At 633 nm, depending on the polarisation, it reflects 61% across c and 69% along c, a contrast of 8 points.", "Between 0.5 and 5 eV, a small sphere of it in water absorbs with its most prominent peak at 2.56 eV, where its cross-section for each volume is 35 μm² per μm³ and ε is −2.7 + 4.1i for the polarisation that absorbs most. By 5 eV that cross-section has risen further, to 129. The sphere's plasmon needs ε₁ near −3.5 and a small ε₂.", "From 2.69 eV to 3.21 eV, ε₁ is negative for one polarisation and positive for another. But to count as hyperbolic it has to be larger in size than ε₂ in both, and no such range is 0.05 eV wide. Within that stretch it comes nearest at 2.95 eV, where ε is −3.2 + 8.6i across c and 3.0 + 8.3i along c."]}, "run_times": {"this_property": ["r²SCAN single point with independent-particle optics (5 atoms, 576 k-points, 61 bands, k·p interpolation between the k-points): 37 s on 4 vCPUs (AMD EPYC)."]}}